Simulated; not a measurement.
{"formula": "PdGeS3", "space_group": "C2/m", "property": "point defect", "of": {"defect": "interstitial H"}, "method": {"name": "r²SCAN+rVV10 supercell at one k-point, searched from several starting structures in PBEsol, corrected for its size, and set against HSE06's band edges", "program": "VASP 6.6.1, with our DFT code for the band edges and the permittivity, and pydefect 0.10.1 for the correction", "known_error": "This sort of defect wasn't checked systematically, but donors' levels deeper than 0.1 eV were 0.4 eV from measured ones on average, and anion vacancies' 0.6 eV; formation energies were 0.5 eV off for Schottky and Frenkel pairs, nearly all in halides, and a like calculation of neutral oxygen vacancies was 0.8 eV off."}, "notes": ["Charges from +1 to −1 were calculated, in a supercell of 50 atoms whose images lie 9.9 Å apart. There, at one mean-value k-point, away from Γ, VASP relaxed twelve defect structures with PBEsol, and then, with r²SCAN+rVV10, the best at each charge that the defect held. A relaxation stops, often at its first step in the second functional, once it is predicted to gain under 4 meV more in the first or 8 meV in the second, and that gain is counted. One that runs out of steps may have up to 50 meV left. The size correction (after Kumagai and Oba) uses a static permittivity of 5.9 to 11.2 by axis.", "Only its likeliest places were calculated, so a lower one may have been missed. Only the nearest neighbours are listed, so longer bonds may be left out.", "The remaining notes are on the crystal's structure and ground state.", "The gap in r²SCAN+rVV10 is typically 20 to 30% too narrow, by our tests."], "values": {"host_band_gap_eV": 2.23, "stable_charges": [1, -1], "transition_levels": [{"charges": "+1/-1", "above_valence_band_eV": 1.89, "below_conduction_band_eV": 0.34}], "formation_energy_with_fermi_level_at_valence_band_top_eV": {"+1": -0.03, "-1": 3.75}, "formation_energy_with_fermi_level_in_mid_gap_eV": 1.08, "growth_for_these_energies": {"favours_the_defect": "most", "chemical_potentials_from_elements_at_0_K_eV": {"H": -0.71}, "in_equilibrium_with": ["H₂ gas at 1000 K and 1 bar"]}}, "structure": {"cell": {"a": 14.185, "b": 3.462, "c": 9.102, "beta": 106.76}, "sites": [["Pd", "4i", 0.1137, 0, 0.4724], ["Ge", "4i", 0.4145, 0, 0.1917], ["S", "4i", 0.1289, 0, 0.9679], ["S", "4i", 0.3227, 0, 0.3543], ["S", "4i", 0.4221, 0, 0.7073]], "relaxed_in": "r²SCAN+rVV10", "starting_structure": "a calculated one from the Materials Project"}, "ground_state": {"method": "r²SCAN+rVV10", "program": "our DFT code", "energy_above_hull_meV_per_atom": 0, "magnetic_order": "none"}, "notes_on_the_results": {"notes": ["Aligned by the mean electrostatic potential, HSE06's valence-band top lies 0.54 eV below r²SCAN+rVV10's, and its conduction-band bottom 0.36 eV above r²SCAN+rVV10's, whose gap is 1.32 eV with the supercell's settings. Unless it is said below, a deep level stays put while those edges move, so its depth changes by that edge's shift.", "The level (+1/−1) takes more than one electron at once (negative U), and there the charge 0 lies 0.18 eV higher with its electron self-trapped (and its self-interaction taken out).", "At a charge of +1, it has 1 S at 1.41 Å. At a charge of −1, it has 1 S at 1.37 Å.", "The following capture's numbers are only for information, and aren't settled, since one of its two states is never stable. At a charge of 0 the defect can capture a hole from the valence-band top, which frees 2.06 eV. The atoms then move, by 2.5 amu^½ Å in mass-weighted distance, and give 0.41 eV to phonons, so the emission peaks at 1.65 eV. Of that relaxation, 0.04 eV is the correction for the cell's size, mostly for the ions' polarisation beyond it. The motion and its forces are only those within the cell. By the forces that set off that motion, the phonons' mean energy is 38 meV, and so the Huang–Rhys factor is 11. That makes the band 0.29 eV wide at half its height in the cold, and 0.37 eV at 300 K. The two states' parabolas cross 1.7 eV up, which is the classical barrier to capture without light. Any error in HSE06's gap passes into these energies. This capture is at the level (+1/0), 2.06 eV above the valence-band top and 0.16 eV below the conduction-band bottom. That isn't among the levels above, since the state at a charge of 0 misses being stable by 0.18 eV where it comes nearest. In that state the electron traps itself. 49% of its orbital is on one Pd, with 34% in all on four S nearby. The Pd's 4 bonds to S, of 2.34 Å, lengthen by 0.11 Å.", "H is bonded at −1 as it is at +1, so it isn't a hydride there, and the two electrons are on the host.", "With the Fermi level at the valence-band top, the formation energy is 2.03 eV at a charge of 0. By these runs that charge is never stable.", "H₂ is taken as no richer than at 1000 K and 1 bar, and all else is at 0 K. Steam and hydrogen's other gaseous compounds are counted only as solids at 0 K, so in a crystal that hydrogen reduces easily the true formation energy is higher. With the Fermi level less than 0.03 eV above the valence-band top its energy is below zero, so it would form until it had pushed the Fermi level back."]}, "run_times": {"this_property": ["Our DFT code, r²SCAN single point, 2 runs (10 atoms): 12 s (60 k-points) and 22 s (225 k-points) on 4 vCPUs (AMD EPYC).", "Our DFT code, r²SCAN single point with band energies (10 atoms, 60 k-points, bands at 104 k-points): 7 s on 16 vCPUs (AMD EPYC).", "Our DFT code, r²SCAN single point with band energies, 3 runs (10 atoms): from 9 s (96 k-points, bands at 4 k-points) to 12 s (60 k-points, bands at 52 k-points) on 4 vCPUs (AMD EPYC), summing to 33 s.", "Our DFT code, HSE06 single point with band energies (10 atoms, 81 k-points, bands at 5 k-points): 1.8 min on 16 vCPUs (AMD EPYC).", "Our DFT code, r²SCAN DFPT Γ-point phonons, permittivity and Born charges with their ground state (10 atoms, 81 k-points, 192-point k-mesh for the density and further k-points of its own for the field's response): 65 s on 16 vCPUs (AMD EPYC).", "pydefect, finite-size charge corrections, 16 runs: 2 to 5 s each on 4 vCPUs, summing to 49 s.", "Its runs, timed or not, include those on the perfect crystal, and any on an element, but not those behind its hull of competing phases."]}}